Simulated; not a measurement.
{"formula": "TiVO4", "space_group": "C2", "property": "electric field gradients and quadrupole couplings", "method": {"name": "r²SCAN+U (U = 1.4 eV on Ti and 1 eV on V)", "program": "dft", "known_error": "In our tests on 74 crystals, none a known magnet or with a U, 83 quadrupole couplings lay typically 10% from the measured ones, but small ones can be far off, and in four salts with nearly degenerate d orbitals Fe's Mössbauer splittings were mostly 1.6 to 3 times too large."}, "notes": ["The gradients are for atoms at rest. Vzz is the tensor's principal value of largest size. A coupling is the size of eQVzz/h, for the isotope's tabulated quadrupole moment Q (Stone, IAEA, INDC(NDS)-0833, 2021). A site's number counts its element's sites in the structure's order.", "The gradients are those of the magnetic state, whose order, uneven filling of the orbitals or slight distortion can give a site a gradient or an asymmetry that the structure's symmetry forbids. Where it makes a site's atoms differ, the largest is given. An NQR line leaves out the hyperfine field of that order, which would split it.", "The remaining notes are on the crystal's structure and ground state.", "r²SCAN+U can choose the wrong magnetic order, or give one to a crystal that really has none.", "A U can give moments to a compound with one d electron that really has none, as it does the metal SrVO₃, and VO₂, whose ions really pair.", "With a U, an order of the d orbitals can distort a crystal far more than it really does."], "caution": "The crystal's structure or ground state is in some doubt; see the notes after the results.", "values": {"sites": {"Ti1": {"Vzz_1e21_V_per_m2": 2.39, "asymmetry": 0.31, "isotope": "49Ti", "quadrupole_coupling_size_MHz": 14.2, "highest_NQR_line_MHz": 3.02}, "Ti2": {"Vzz_1e21_V_per_m2": 3.95, "asymmetry": 0.0, "isotope": "49Ti", "quadrupole_coupling_size_MHz": 23.6, "highest_NQR_line_MHz": 5.05}, "Ti3": {"Vzz_1e21_V_per_m2": 3.08, "asymmetry": 0.19, "isotope": "49Ti", "quadrupole_coupling_size_MHz": 18.4, "highest_NQR_line_MHz": 3.93}, "V1": {"Vzz_1e21_V_per_m2": 4.39, "asymmetry": 0.37, "Vzz_axis": "at 12° to its shortest bond (to O)", "isotope": "51V", "quadrupole_coupling_size_MHz": 5.52, "highest_NQR_line_MHz": 1.17}, "V2": {"Vzz_1e21_V_per_m2": 4.83, "asymmetry": 0.26, "Vzz_axis": "towards a neighbouring O", "isotope": "51V", "quadrupole_coupling_size_MHz": 6.07, "highest_NQR_line_MHz": 1.29}, "O1": {"Vzz_1e21_V_per_m2": -3.13, "asymmetry": 0.43, "isotope": "17O", "quadrupole_coupling_size_MHz": 1.94, "highest_NQR_line_MHz": 0.562}, "O2": {"Vzz_1e21_V_per_m2": -1.61, "asymmetry": 0.12, "isotope": "17O", "quadrupole_coupling_size_MHz": 0.996, "highest_NQR_line_MHz": 0.298}, "O3": {"Vzz_1e21_V_per_m2": 3.83, "asymmetry": 0.22, "isotope": "17O", "quadrupole_coupling_size_MHz": 2.37, "highest_NQR_line_MHz": 0.705}, "O4": {"Vzz_1e21_V_per_m2": 3.12, "asymmetry": 0.31, "isotope": "17O", "quadrupole_coupling_size_MHz": 1.93, "highest_NQR_line_MHz": 0.568}, "O5": {"Vzz_1e21_V_per_m2": 2.93, "asymmetry": 0.22, "isotope": "17O", "quadrupole_coupling_size_MHz": 1.81, "highest_NQR_line_MHz": 0.539}, "O6": {"Vzz_1e21_V_per_m2": 3.45, "asymmetry": 0.32, "isotope": "17O", "quadrupole_coupling_size_MHz": 2.14, "highest_NQR_line_MHz": 0.628}, "O7": {"Vzz_1e21_V_per_m2": -1.46, "asymmetry": 0.69, "isotope": "17O", "quadrupole_coupling_size_MHz": 0.905, "highest_NQR_line_MHz": 0.252}, "O8": {"Vzz_1e21_V_per_m2": -3.03, "asymmetry": 0.47, "isotope": "17O", "quadrupole_coupling_size_MHz": 1.87, "highest_NQR_line_MHz": 0.54}}}, "structure": {"cell": {"a": 19.88, "b": 5.304, "c": 5.309, "beta": 105.24}, "sites": [["Ti", "2a", 0, 0, 0], ["Ti", "2b", 0, 0.4796, 0.5], ["Ti", "4c", 0.2475, 0.9803, 0.7579], ["V", "4c", 0.1223, 0.7287, 0.8914], ["V", "4c", 0.1274, 0.2326, 0.3908], ["O", "4c", 0.0189, 0.2368, 0.2711], ["O", "4c", 0.025, 0.7366, 0.7749], ["O", "4c", 0.1044, 0.9925, 0.1141], ["O", "4c", 0.1055, 0.4795, 0.5921], ["O", "4c", 0.1436, 0.4891, 0.1314], ["O", "4c", 0.1459, 0.9757, 0.6539], ["O", "4c", 0.225, 0.2316, 0.47], ["O", "4c", 0.2305, 0.7376, 0.9892]], "relaxed_in": "r²SCAN+U (U = 1.4 eV on Ti and 1 eV on V)", "starting_structure": "a calculated one from the Materials Project"}, "ground_state": {"method": "r²SCAN+U", "program": "dft", "energy_above_hull_meV_per_atom": 27, "magnetic_order": "ferromagnetic", "kind_of_order_is_decided_in_this_method": false}, "notes_on_the_results": {"notes": ["By Löwdin's projections, V1's d orbitals hold 3.15 electrons, and dxy + dx²−y² − (dxz + dyz)/2 − dz² is +0.51, with z along the axis of Vzz; V2's d orbitals hold 3.14 electrons, and dxy + dx²−y² − (dxz + dyz)/2 − dz² is +0.53, with z along the axis of Vzz. These counts move charge from anions to cations, so they compare only between sites with like neighbours, and to about 0.03 electron. A positive imbalance makes Vzz more positive, but uneven p orbitals, which aren't counted, often outweigh it.", "The remaining notes are on the crystal's structure and ground state.", "The crystal's relaxation began in space group I-42d with 24 atoms in the primitive cell, and didn't keep that symmetry.", "Another structure of this formula, one from Alexandria in space group C2/m, lies 22 meV per atom below the crystal.", "The magnetic order is undecided, since the lowest states are too close to rank with confidence.", "The gap depends on the order: in r²SCAN+U and on the same k-points, another state, with opposed spins and no net moment, has a gap that is 0.11 eV wider.", "The electrons with a U may settle in several states, and this is the lowest that a search found in this cell."]}, "run_times": {"this_property": ["r²SCAN+U single point with electric field gradients (24 atoms, 144 k-points, spin-polarised): 44 s on 16 vCPUs (AMD EPYC).", "r²SCAN+U single point (24 atoms, 144 k-points, spin-polarised): 86 s on 16 vCPUs (Intel Xeon).", "Together these used 35 vCPU-minutes."]}}